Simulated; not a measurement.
{"formula": "Bi12TiO20", "space_group": "I23", "property": "the elastic constants, and the bulk, shear and Young's moduli, in a hybrid", "method": {"name": "small strains in a hybrid, starting from the crystal as relaxed in r²SCANh", "program": "dft", "run_in": "r²SCANh", "as_run": ["The DFT code strained the relaxed crystal in r²SCANh. Its stresses are corrected for a coarse k-mesh by runs of r²SCAN."], "in_general": "The crystal is strained slightly along each independent direction, in the hybrid that relaxed it and its own magnetic order. Each cell's atoms are relaxed on a coarse k-mesh, and r²SCAN's change of stress on a fine one corrects for that, except in a magnetic or correlated insulator, or where a strain nearly closes r²SCAN's gap. The moduli are Hill's means at 0 K. The DFT code relaxes the crystal and each strained cell's atoms, and gives the stresses. Our own scripts combine them and fit the constants."}, "notes": ["The DFT code strained the relaxed crystal in r²SCANh. Its stresses are corrected for a coarse k-mesh by runs of r²SCAN."], "values": {"bulk_modulus_in_GPa": 63, "shear_modulus_in_GPa": 32, "Young's_modulus_in_GPa": 81}, "structure": {"cell": {"a": 10.195}, "sites": [["Bi", "24f", 0.0163, 0.1771, 0.3187], ["Ti", "2a", 0, 0, 0], ["O", "8c", 0.193, 0.193, 0.193], ["O", "8c", 0.3969, 0.3969, 0.3969], ["O", "24f", 0.0132, 0.3663, 0.747]], "relaxed_in": "r²SCANh", "starting_structure": "a calculated one from the Materials Project"}, "notes_on_the_results": {"notes": ["Elastic constants in GPa (atoms relaxed under strains of about 1%): C₁₁ = 130, C₁₂ = 28.9, C₄₄ = 22.9.", "A polycrystal, by Hill's mean: bulk modulus 62.7 GPa, shear modulus 31.6 GPa, Young's modulus 81.3 GPa, Poisson's ratio 0.28.", "Held at the hybrid's lattice and not its own, and with its atoms relaxed, r²SCAN gives a bulk modulus of 63.4 GPa and a shear modulus of 32.9 GPa."]}, "run_times": {"this_calculation": ["r²SCAN relaxation in a fixed cell for the elastic constants, 3 runs (33 atoms, 32 k-points, 6 steps): 38 to 62 s each on 16 vCPUs (AMD EPYC), summing to 2.4 min.", "r²SCANh relaxation in a fixed cell for the elastic constants, 2 runs (33 atoms, 2×2×2 k-mesh): 45 s (5 steps) and 45 s (4 steps) on 16 vCPUs.", "r²SCAN single point for the elastic constants, 2 runs (33 atoms, 2×2×2 k-mesh): 9 s each on 4 vCPUs (AMD EPYC).", "r²SCAN single point for the elastic constants, 2 runs (33 atoms, 32 k-points): 10 to 18 s each on 16 vCPUs (AMD EPYC).", "Together these used 70 vCPU-minutes."]}}